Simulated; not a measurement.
{"formula": "CrPt2Sn4", "space_group": "R-3m", "property": "Mössbauer parameters", "of": {"nucleus": "119Sn"}, "method": {"name": "r²SCAN", "program": "dft", "known_error": "In our tests its isomer shifts missed 27 measured ones by 0.12 mm/s on average, and its splittings were typically a quarter off, and too large for tin(II)."}, "notes": ["The parameters are for atoms at rest. Velocities are for the γ ray of 23.87 keV. The splitting has the sign of eQVzz, for the excited level's tabulated quadrupole moment Q of −132 mb (Stone, IAEA, INDC(NDS)-0833, 2021). A site's number counts its element's sites in the structure's order.", "The hyperfine field rests on the calculated magnetic order, leaves out its orbital and dipolar parts, and isn't given as a value. At Sb in Pd₂MnSb it was 15% too large (Phys. Rev. C 13, OSTI 7362589).", "The isomer shift is against CaSnO₃ or SnO₂, from the density at the nucleus by a straight line that is fitted to the measured shifts of 27 sites. How well it ranks similar crystals hasn't been tested.", "Spin–orbit coupling is left out, which can move the gradients at and beside Pt and Sn. In our tests it moved some heavy elements' by next to nothing, and Bi's in Bi₂Se₃ by over half.", "The gradients are those of the magnetic state, whose order, uneven filling of the orbitals or slight distortion can give a site a gradient or an asymmetry that the structure's symmetry forbids.", "The remaining notes are on the crystal's structure and ground state.", "r²SCAN puts the magnetic metals Cr, Fe and Co too low in energy beside many of their compounds, so one that has been made can seem unstable, most of all where that element is among its competing phases.", "r²SCAN can give a metal moments that are too large, or that the real one lacks, and can choose the wrong order."], "values": {"sites": {"Sn1": {"isomer_shift_mm_per_s": 1.86, "quadrupole_splitting_mm_per_s": -0.53, "Vzz_1e21_V_per_m2": 6.41, "asymmetry": 0, "Vzz_axis": "along c (towards a neighbouring Pt)", "contact_hyperfine_field_T": null}, "Sn2": {"isomer_shift_mm_per_s": 1.97, "quadrupole_splitting_mm_per_s": -0.61, "Vzz_1e21_V_per_m2": 7.36, "asymmetry": 0, "Vzz_axis": "along c", "contact_hyperfine_field_T": null}}, "mean_isomer_shift_mm_per_s": 1.92}, "structure": {"cell": {"a": 4.348, "c": 27.771}, "sites": [["Cr", "3a", 0, 0, 0], ["Pt", "6c", 0, 0, 0.0974], ["Sn", "6c", 0, 0, 0.2008], ["Sn", "6c", 0, 0, 0.3848]], "relaxed_in": "r²SCAN", "starting_structure": "a calculated one from the Alexandria database"}, "ground_state": {"method": "r²SCAN", "program": "dft", "energy_above_hull_meV_per_atom": 20, "magnetic_order": "ferromagnetic"}, "notes_on_the_results": {"notes": ["At Sn1 the calculation gives a contact hyperfine field of +18.3 T, counted as positive along the crystal's net spin moment.", "At Sn2 the calculation gives a contact hyperfine field of −41.3 T, counted as positive along the crystal's net spin moment.", "By Löwdin's projections, Sn1's valence shell holds 1.44 s and 2.54 p electrons, of which the p orbital along the axis of Vzz holds 0.82 electrons, and the two across it 0.86 each on average; Sn2's valence shell holds 1.52 s and 2.73 p electrons, of which the p orbital along the axis of Vzz holds 0.85 electrons, and the two across it 0.94 each on average. These counts move charge from anions to cations, so they compare only between sites with like neighbours, and to about 0.03 electron. In our tests an imbalance of under 0.2 electron followed the gradient poorly. In a few test crystals an s electron was worth about +3.6 mm/s of shift, and a p electron −0.4."]}, "run_times": {"this_property": ["r²SCAN single point with electric field gradients, 2 runs (7 atoms, spin-polarised): 17 s (1,350 k-points) and 53 s (2,700 k-points) on 16 vCPUs.", "r²SCAN single point (7 atoms, 784 k-points, spin-polarised): 40 s on 16 vCPUs (Intel Xeon).", "Together these used 29 vCPU-minutes."]}}